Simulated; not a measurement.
{"formula": "MgGaAlSe4", "space_group": "I-4", "property": "band gap under pressure", "method": {"name": "r²SCAN+rVV10, from cells of slightly less and more volume with the shape and atoms relaxed, at 0 K", "program": "dft", "known_error": "In our tests of r²SCAN on nine mostly stiff crystals without moments, the gap's dE/d ln V was on average 1.0 eV from the measured one and its dE/dP 7 meV per GPa, though a soft crystal's error per GPa can be many times that."}, "notes": ["The remaining notes are on the crystal's structure and ground state.", "The gap in r²SCAN+rVV10 is typically 20 to 30% too narrow, by our tests."], "values": {"gap_slope_with_pressure_meV_per_GPa": 87.2, "gap_slope_with_log_volume_eV": -3.54, "least_direct_gap_slope_with_log_volume_eV": -3.23, "hydrostatic_bulk_modulus_GPa": 40.6}, "structure": {"cell": {"a": 5.729, "c": 10.701}, "sites": [["Mg", "2a", 0, 0, 0], ["Ga", "2b", 0, 0, 0.5], ["Al", "2c", 0, 0.5, 0.25], ["Se", "8g", 0.2335, 0.2419, 0.636]], "relaxed_in": "r²SCAN+rVV10", "starting_structure": "a calculated one, made by putting other elements into a structure from the Materials Project or the Crystallography Open Database and relaxing it with the learned potential PET-OMat"}, "ground_state": {"method": "r²SCAN+rVV10", "program": "dft", "energy_above_hull_meV_per_atom": 1, "band_gap_eV": 2.81, "magnetic_order": "none"}, "notes_on_the_results": {"notes": ["With 2% less and more volume (steps of 0.02 in ln V), and the shape and atoms relaxed, the pressure changes by +0.85 and −0.78 GPa, which is a bulk modulus of 40.6 GPa. Each 1% of volume changes a by 0.38% and c by 0.24%.", "The r²SCAN+rVV10 gap changes by +68 meV when squeezed and by −74 meV when stretched, so dE/d ln V is −3.54 eV and dE/dP is 87.2 meV per GPa.", "The least direct gap changes by +63 meV when squeezed and by −66 meV when stretched, so its dE/d ln V is −3.23 eV and its dE/dP is 79.6 meV per GPa."]}, "run_times": {"this_property": ["r²SCAN+rVV10 relaxation in a fixed cell, 5 runs (7 atoms, 245 k-points): from 9 s (2 steps) to 39 s (4 steps) on 16 vCPUs, summing to 86 s.", "r²SCAN+rVV10 single point with band energies, 3 runs (7 atoms, 4×4×4 k-mesh): from 14 s (bands at 45 k-points) to 14 s (bands at 46 k-points) on 4 vCPUs (AMD EPYC), summing to 42 s.", "Together these used 26 vCPU-minutes."]}}